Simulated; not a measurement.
{"pair": "Mo–Tc", "atomic_numbers": [42, 43], "series": ["Short-range repulsion between Mo and another atom", "Short-range repulsion between Tc and another atom"], "about": "The energy of two neutral atoms as they're pushed together, over that of the separate atoms in the same method. It sets how an ion scatters and slows in plasma etching, sputtering and implantation. Each value is that of the lowest electronic state found with the nuclei at rest. A real collision can be too fast to stay in that state, and can eject electrons, and in a solid the neighbours change the last few eV.", "method": "All-electron calculations in PySCF, spin-unrestricted, with scalar relativity (spin-free X2C), Gaussian nuclei, density fitting and no spin–orbit coupling. The basis is Dyall's uncontracted all-electron triple-zeta one, to which we added even-tempered diffuse functions, and d and f functions in its gaps. It has no counterpoise correction. Of the functionals, r²SCAN is the main one, and only ωB97M-V has a term for dispersion.", "search": "At each distance r²SCAN searched the spins and the numbers of filled σ, π, δ and φ orbitals, in the like double-zeta basis, with real orbitals and the symmetry C2v. It moved one electron at a time, tried the neighbouring distances' configurations and orbitals, and tried opposite spins on the two atoms. The other methods ranked up to twelve of its configurations within 2 eV of its lowest, in that basis. Its own lowest few and each of theirs were then run in the triple-zeta basis, where each method gives its lowest. They all start from r²SCAN's orbitals, so they can miss a state that it puts higher or lacks, as where Hartree–Fock would part the two spins further, or slide into another of the same symmetry. No solution's stability was tested, so one may be a saddle point, and too high. For each free atom, up to eight within 2 eV were run in every method. A d-block atom was also run from every high-spin filling of its s and d orbitals, and of their hybrids. Under about 100 eV, Hartree–Fock then made a like search of its own for the pair, and gives the lower of its two results. MP2 and CCSD(T) weren't run on that search's states. Since r²SCAN doesn't keep Tc's d⁵s², every method, with MP2 and CCSD(T), was also run under about 15 eV from the free atoms' Hartree–Fock orbitals, with Tc in that state and any spins opposed, and gives its lowest result.", "correlated_methods": "CCSD(T) is unrestricted MP2 in the triple-zeta basis, plus the difference between CCSD(T) and MP2 in the double-zeta one, without its highest empty orbitals. For the pair it's the lowest over the configurations that are lowest in r²SCAN, ωB97M-V or MP2. A run with an amplitude over 0.6 has broken down, and isn't counted, for the pair or for an atom. CCSD(T) also needs the same Hartree–Fock determinant in both bases. So under 100 eV it isn't given where a jump in the difference between their MP2 correlation energies suggests otherwise, as at about 0.2% of points. MP2 and CCSD(T) correlate the outer 29 of the 85 electrons, and are given only at distances where a gap still lies between those and the rest. In MP2 tests of four heavy pairs that freeze shallow shells, that raised the repulsion by up to 4% at 20 to 110 eV, and by up to 16% at a few eV.", "formulas": "ZBL, Kr–C and Molière aren't calculations of this pair. They're the general screened Coulomb formulas that simulators of sputtering and implantation use, with the last two on Firsov's screening length, as in SDTrimSP's manual (Mutzke et al., report IPP 2019-02).", "numerical_checks": "A sample of 89 pairs was searched again, about twice as widely. Atoms with open d shells are the hardest to search, and there is one such atom in 39 of those pairs, and two in 14. Of the sample's 1845 distances, the second search was over 0.05 eV lower at 5 (at worst by 0.08 eV, for Mg–La at 2.2 Å, or 4% of its energy of 2.11 eV), and the first at 4 (at worst by 0.12 eV, for Br–Zr at 2 Å, or 7.1% of its energy of -1.67 eV). At 24 test geometries of 12 pairs, a much finer grid, exact integrals on the same density, and dropping fewer nearly dependent functions each moved r²SCAN's repulsion by at most 0.004 eV, and at most 0.7%.", "lab_check": "This sort of pair hasn't been checked against measurements, which we have only for pairs of noble gases. Pairs of noble gases missed our check against 26 curves of 14 pairs, which were fitted to the scattering of fast beams between 1954 and 1974, and mostly come from one review (Leonas, Sov. Phys. Usp. 15, 266 (1973)). At the middles of those curves, from 0.4 to 78 eV, r²SCAN's closest approach is off by a mean 5.4% (the mark was 5%, the signed mean is +3.7% and the worst 13%), CCSD(T)'s by 5.4% and the ZBL formula's by 9.7%. In its changes between pairs, of a mean 0.61 Å, r²SCAN is off by 21% (the mark was a third), with the right sign in 219 of the 222 over 0.1 Å.", "doubts": ["Some of these results are doubtful; see the notes after them."], "free_atoms_in_r²SCAN": {"Mo": {"spin": 6, "highest_filled_level_eV": -4.82}, "Tc": {"spin": 5, "highest_filled_level_eV": -3.62}}, "energies_eV": [{"distance_Å": 0.3, "r²SCAN": 10720.6, "LDA": 10692.8, "PBE0": 10713.6, "ωB97M-V": 10719.3, "Hartree–Fock": 10734.6, "ZBL": 11015.7, "Kr–C": 10497.7, "Molière": 11143.4}, {"distance_Å": 0.35, "r²SCAN": 7312.6, "LDA": 7289.1, "PBE0": 7307.2, "ωB97M-V": 7311.9, "Hartree–Fock": 7328.6, "ZBL": 7377.6, "Kr–C": 7023.2, "Molière": 7799.0}, {"distance_Å": 0.4, "r²SCAN": 5161.3, "LDA": 5142.6, "PBE0": 5157.5, "ωB97M-V": 5160.6, "Hartree–Fock": 5176.2, "ZBL": 5114.1, "Kr–C": 4851.7, "Molière": 5629.0}, {"distance_Å": 0.45, "r²SCAN": 3620.5, "LDA": 3605.1, "PBE0": 3617.1, "ωB97M-V": 3619.0, "Hartree–Fock": 3630.7, "MP2": 3622.8, "CCSD(T)": 3624.3, "ZBL": 3644.1, "Kr–C": 3439.4, "Molière": 4152.7}, {"distance_Å": 0.5, "r²SCAN": 2614.4, "LDA": 2601.9, "PBE0": 2611.8, "ωB97M-V": 2613.3, "Hartree–Fock": 2622.5, "MP2": 2615.5, "CCSD(T)": 2616.8, "ZBL": 2655.5, "Kr–C": 2491.0, "Molière": 3113.3}, {"distance_Å": 0.6, "r²SCAN": 1476.3, "LDA": 1466.9, "PBE0": 1474.6, "ωB97M-V": 1475.8, "Hartree–Fock": 1484.0, "MP2": 1477.6, "CCSD(T)": 1478.9, "ZBL": 1485.8, "Kr–C": 1375.8, "Molière": 1810.6}, {"distance_Å": 0.7, "r²SCAN": 878.3, "LDA": 870.7, "PBE0": 877.0, "ωB97M-V": 877.9, "Hartree–Fock": 885.5, "MP2": 879.5, "CCSD(T)": 880.9, "ZBL": 876.2, "Kr–C": 801.1, "Molière": 1086.6}, {"distance_Å": 0.8, "r²SCAN": 520.2, "LDA": 513.6, "PBE0": 518.9, "ωB97M-V": 519.4, "Hartree–Fock": 526.9, "MP2": 520.4, "CCSD(T)": 521.7, "ZBL": 537.3, "Kr–C": 484.9, "Molière": 666.4}, {"distance_Å": 0.9, "r²SCAN": 303.3, "LDA": 298.0, "PBE0": 302.2, "ωB97M-V": 302.6, "Hartree–Fock": 309.5, "MP2": 302.6, "CCSD(T)": 304.2, "ZBL": 339.7, "Kr–C": 302.0, "Molière": 415.4}, {"distance_Å": 1.0, "r²SCAN": 177.3, "LDA": 172.8, "PBE0": 176.5, "ωB97M-V": 176.7, "Hartree–Fock": 183.3, "MP2": 176.0, "CCSD(T)": 177.8, "ZBL": 220.3, "Kr–C": 192.2, "Molière": 262.2}, {"distance_Å": 1.1, "r²SCAN": 103.9, "LDA": 99.9, "PBE0": 103.3, "ωB97M-V": 103.4, "Hartree–Fock": 110.0, "MP2": 102.1, "CCSD(T)": 104.2, "ZBL": 146.0, "Kr–C": 124.3, "Molière": 167.2}, {"distance_Å": 1.2, "r²SCAN": 60.3, "LDA": 56.36, "PBE0": 59.8, "ωB97M-V": 59.77, "Hartree–Fock": 66.79, "MP2": 57.65, "CCSD(T)": 60.2, "ZBL": 98.7, "Kr–C": 81.36, "Molière": 107.5}, {"distance_Å": 1.3, "r²SCAN": 33.8, "LDA": 29.91, "PBE0": 33.48, "ωB97M-V": 33.45, "Hartree–Fock": 41.06, "MP2": 30.27, "CCSD(T)": 33.5, "ZBL": 67.92, "Kr–C": 53.78, "Molière": 69.58}, {"distance_Å": 1.4, "r²SCAN": 17.63, "LDA": 13.79, "PBE0": 17.48, "ωB97M-V": 17.61, "Hartree–Fock": 25.2, "MP2": 13.23, "CCSD(T)": 17.29, "ZBL": 47.5, "Kr–C": 35.83, "Molière": 45.32}, {"distance_Å": 1.5, "r²SCAN": 7.933, "LDA": 4.123, "PBE0": 7.842, "ωB97M-V": 8.049, "Hartree–Fock": 15.88, "MP2": 2.487, "CCSD(T)": 7.528, "ZBL": 33.72, "Kr–C": 24.02, "Molière": 29.66}, {"distance_Å": 1.6, "r²SCAN": 2.315, "LDA": -1.454, "PBE0": 2.383, "ωB97M-V": 2.637, "Hartree–Fock": 10.41, "MP2": -4.285, "CCSD(T)": 1.96, "ZBL": 24.26, "Kr–C": 16.18, "Molière": 19.51}, {"distance_Å": 1.8, "r²SCAN": -2.112, "LDA": -5.826, "PBE0": -1.838, "ωB97M-V": -1.483, "Hartree–Fock": 5.448, "MP2": -10.69, "CCSD(T)": -2.307, "ZBL": 13.02, "Kr–C": 7.443, "Molière": 8.529}, {"distance_Å": 2.0, "r²SCAN": -2.771, "LDA": -6.042, "PBE0": -2.475, "ωB97M-V": -2.048, "Hartree–Fock": 3.336, "MP2": -7.232, "CCSD(T)": -2.792, "ZBL": 7.262, "Kr–C": 3.469, "Molière": 3.776}], "closest_approach": {"about": "The turning point of a head-on collision with that energy in the centre-of-mass frame, by interpolating each method's energies.", "values": [{"energy_eV": 1, "distance_Å": {"r²SCAN": 1.637, "LDA": 1.548, "PBE0": 1.641, "ωB97M-V": 1.649, "MP2": 1.518, "CCSD(T)": 1.627, "ZBL": 2.756, "Kr–C": 2.332, "Molière": 2.331}, "formulas'_errors_in_%_of_r²SCAN's_distance": {"ZBL": 68.4, "Kr–C": 42.5, "Molière": 42.4}, "of_the_methods_but_Hartree–Fock": {"spread_in_%_of_r²SCAN's_distance": 8.0, "against_ZBL": "all stop the atoms closer together"}}, {"energy_eV": 3, "distance_Å": {"r²SCAN": 1.583, "LDA": 1.516, "PBE0": 1.584, "ωB97M-V": 1.59, "MP2": 1.494, "CCSD(T)": 1.575, "ZBL": 2.324, "Kr–C": 2.038, "Molière": 2.057}, "formulas'_errors_in_%_of_r²SCAN's_distance": {"ZBL": 46.8, "Kr–C": 28.7, "Molière": 29.9}, "of_the_methods_but_Hartree–Fock": {"spread_in_%_of_r²SCAN's_distance": 6.1, "against_ZBL": "all stop the atoms closer together"}}, {"energy_eV": 10, "distance_Å": {"r²SCAN": 1.474, "LDA": 1.433, "PBE0": 1.472, "ωB97M-V": 1.475, "Hartree–Fock": 1.611, "MP2": 1.426, "CCSD(T)": 1.469, "ZBL": 1.889, "Kr–C": 1.724, "Molière": 1.761}, "formulas'_errors_in_%_of_r²SCAN's_distance": {"ZBL": 28.2, "Kr–C": 17.0, "Molière": 19.5}, "of_the_methods_but_Hartree–Fock": {"spread_in_%_of_r²SCAN's_distance": 3.3, "against_ZBL": "all stop the atoms closer together"}}, {"energy_eV": 30, "distance_Å": {"r²SCAN": 1.319, "LDA": 1.3, "PBE0": 1.318, "ωB97M-V": 1.318, "Hartree–Fock": 1.364, "MP2": 1.301, "CCSD(T)": 1.318, "ZBL": 1.535, "Kr–C": 1.444, "Molière": 1.497}, "formulas'_errors_in_%_of_r²SCAN's_distance": {"ZBL": 16.3, "Kr–C": 9.5, "Molière": 13.5}, "of_the_methods_but_Hartree–Fock": {"spread_in_%_of_r²SCAN's_distance": 1.5, "against_ZBL": "all stop the atoms closer together"}}, {"energy_eV": 100, "distance_Å": {"r²SCAN": 1.107, "LDA": 1.1, "PBE0": 1.106, "ωB97M-V": 1.106, "Hartree–Fock": 1.119, "MP2": 1.104, "CCSD(T)": 1.108, "ZBL": 1.197, "Kr–C": 1.151, "Molière": 1.216}, "formulas'_errors_in_%_of_r²SCAN's_distance": {"ZBL": 8.1, "Kr–C": 4.0, "Molière": 9.9}, "of_the_methods_but_Hartree–Fock": {"spread_in_%_of_r²SCAN's_distance": 0.7, "against_ZBL": "all stop the atoms closer together"}}, {"energy_eV": 300, "distance_Å": {"r²SCAN": 0.902, "LDA": 0.899, "PBE0": 0.901, "ωB97M-V": 0.902, "Hartree–Fock": 0.906, "MP2": 0.902, "CCSD(T)": 0.903, "ZBL": 0.928, "Kr–C": 0.901, "Molière": 0.97}, "formulas'_errors_in_%_of_r²SCAN's_distance": {"ZBL": 2.9, "Kr–C": -0.1, "Molière": 7.6}, "of_the_methods_but_Hartree–Fock": {"spread_in_%_of_r²SCAN's_distance": 0.4, "against_ZBL": "all stop the atoms closer together"}}, {"energy_eV": 1000, "distance_Å": {"r²SCAN": 0.675, "LDA": 0.673, "PBE0": 0.675, "ωB97M-V": 0.675, "Hartree–Fock": 0.676, "MP2": 0.675, "CCSD(T)": 0.675, "ZBL": 0.674, "Kr–C": 0.658, "Molière": 0.717}, "formulas'_errors_in_%_of_r²SCAN's_distance": {"ZBL": -0.1, "Kr–C": -2.5, "Molière": 6.2}, "of_the_methods_but_Hartree–Fock": {"spread_in_%_of_r²SCAN's_distance": 0.3, "against_ZBL": "they disagree on the sign"}}, {"energy_eV": 3000, "distance_Å": {"r²SCAN": 0.4783, "LDA": 0.4776, "PBE0": 0.4782, "ωB97M-V": 0.4783, "Hartree–Fock": 0.4788, "MP2": 0.4784, "CCSD(T)": 0.4784, "ZBL": 0.4803, "Kr–C": 0.4708, "Molière": 0.507}, "formulas'_errors_in_%_of_r²SCAN's_distance": {"ZBL": 0.4, "Kr–C": -1.6, "Molière": 5.9}, "of_the_methods_but_Hartree–Fock": {"spread_in_%_of_r²SCAN's_distance": 0.2, "against_ZBL": "all stop the atoms closer together"}}]}, "momentum_transfer_cross_section": {"about": "The classical scattering integral of 1 − cos θ over the impact area, at that energy in the centre-of-mass frame, by our own quadrature. A calculated curve counts only where it's positive, so the pair's attraction is left out. The nuclear stopping is the energy that the moving atom loses to one at rest, integrated over the impact area, and so is that area times half its loss in a head-on collision. It's for the elements' mean masses, and leaves out electronic stopping.", "values": [{"energy_eV": 100, "area_Å²": {"r²SCAN": 4.34, "LDA": 4.28, "PBE0": 4.33, "ωB97M-V": 4.33, "MP2": 4.32, "CCSD(T)": 4.34, "ZBL": 5.22, "Kr–C": 4.78, "Molière": 5.27}, "formulas'_errors_in_%_of_r²SCAN's_area": {"ZBL": 20.2, "Kr–C": 10.1, "Molière": 21.3}, "nuclear_stopping": {"Mo on Tc": {"energy_in_the_laboratory_eV": 198, "eV_Å²": {"r²SCAN": 430.0, "ZBL": 517.0}}, "Tc on Mo": {"energy_in_the_laboratory_eV": 202, "eV_Å²": {"r²SCAN": 439.0, "ZBL": 527.0}}}}, {"energy_eV": 300, "area_Å²": {"r²SCAN": 2.96, "LDA": 2.94, "PBE0": 2.95, "ωB97M-V": 2.95, "MP2": 2.96, "CCSD(T)": 2.96, "ZBL": 3.21, "Kr–C": 3.02, "Molière": 3.45}, "formulas'_errors_in_%_of_r²SCAN's_area": {"ZBL": 8.6, "Kr–C": 2.1, "Molière": 16.7}, "nuclear_stopping": {"Mo on Tc": {"energy_in_the_laboratory_eV": 594, "eV_Å²": {"r²SCAN": 878.0, "ZBL": 953.0}}, "Tc on Mo": {"energy_in_the_laboratory_eV": 606, "eV_Å²": {"r²SCAN": 896.0, "ZBL": 973.0}}}}, {"energy_eV": 1000, "area_Å²": {"r²SCAN": 1.75, "LDA": 1.74, "PBE0": 1.75, "ωB97M-V": 1.75, "MP2": 1.75, "CCSD(T)": 1.75, "ZBL": 1.76, "Kr–C": 1.67, "Molière": 1.97}, "formulas'_errors_in_%_of_r²SCAN's_area": {"ZBL": 0.3, "Kr–C": -4.6, "Molière": 12.7}, "nuclear_stopping": {"Mo on Tc": {"energy_in_the_laboratory_eV": 1980, "eV_Å²": {"r²SCAN": 1730.0, "ZBL": 1740.0}}, "Tc on Mo": {"energy_in_the_laboratory_eV": 2020, "eV_Å²": {"r²SCAN": 1770.0, "ZBL": 1770.0}}}}, {"energy_eV": 3000, "area_Å²": {"r²SCAN": 0.93, "LDA": 0.927, "PBE0": 0.929, "ωB97M-V": 0.929, "MP2": 0.931, "CCSD(T)": 0.931, "ZBL": 0.929, "Kr–C": 0.89, "Molière": 1.05}, "formulas'_errors_in_%_of_r²SCAN's_area": {"ZBL": -0.1, "Kr–C": -4.3, "Molière": 12.9}, "nuclear_stopping": {"Mo on Tc": {"energy_in_the_laboratory_eV": 5940, "eV_Å²": {"r²SCAN": 2760.0, "ZBL": 2760.0}}, "Tc on Mo": {"energy_in_the_laboratory_eV": 6061, "eV_Å²": {"r²SCAN": 2820.0, "ZBL": 2810.0}}}}]}, "electronic_states": {"about": "In r²SCAN. The screening is the energy as a share of the bare nuclei's repulsion. The spin is the excess of electrons with one spin over those with the other, or 2S. Where S² is well over S(S + 1), the determinant mixes several spin states, and its spin needn't be the true ground state's. Other methods' spins are given where their lowest configuration's differs. A dipole is positive if the second atom's end is. The next configuration's energy is over the lowest's, and is given only where one that was run lies within 1 eV. It has to differ in its numbers of σ, π, δ or φ electrons, or of doubly filled orbitals.", "values": [{"distance_Å": 0.3, "screening": 0.124, "electrons": "31 σ, 38 π, 12 δ, 4 φ", "spin": 3, "S²": 3.76, "highest_filled_level_eV": -4.15, "dipole_D": 0.09, "spin_in_other_methods": {"LDA": 1, "ωB97M-V": 1}, "next_configuration_eV": 0.19, "starts_tried": 15}, {"distance_Å": 0.35, "screening": 0.0984, "electrons": "32 σ, 37 π, 12 δ, 4 φ", "spin": 1, "S²": 0.76, "highest_filled_level_eV": -2.88, "dipole_D": 0.66, "starts_tried": 16}, {"distance_Å": 0.4, "screening": 0.0794, "electrons": "34 σ, 36 π, 12 δ, 3 φ", "spin": 1, "S²": 1.49, "highest_filled_level_eV": -3.0, "dipole_D": 0.19, "next_configuration_eV": 0.17, "starts_tried": 32}, {"distance_Å": 0.45, "screening": 0.0626, "electrons": "35 σ, 37 π, 12 δ, 1 φ", "spin": 3, "S²": 3.76, "highest_filled_level_eV": -3.39, "dipole_D": -0.22, "spin_in_other_methods": {"PBE0": 1, "ωB97M-V": 1, "Hartree–Fock": 5, "MP2": 1, "CCSD(T)": 1}, "next_configuration_eV": 0.08, "starts_tried": 26}, {"distance_Å": 0.5, "screening": 0.0503, "electrons": "35 σ, 38 π, 12 δ", "spin": 3, "S²": 3.76, "highest_filled_level_eV": -3.9, "dipole_D": -0.68, "spin_in_other_methods": {"LDA": 1, "ωB97M-V": 1, "MP2": 1, "CCSD(T)": 1}, "next_configuration_eV": 0.35, "starts_tried": 20}, {"distance_Å": 0.6, "screening": 0.0341, "electrons": "35 σ, 38 π, 12 δ", "spin": 3, "S²": 3.76, "highest_filled_level_eV": -3.75, "dipole_D": -1.09, "next_configuration_eV": 0.66, "starts_tried": 21}, {"distance_Å": 0.7, "screening": 0.0236, "electrons": "35 σ, 38 π, 12 δ", "spin": 3, "S²": 3.76, "highest_filled_level_eV": -3.59, "dipole_D": -1.13, "next_configuration_eV": 0.36, "starts_tried": 20}, {"distance_Å": 0.8, "screening": 0.016, "electrons": "36 σ, 37 π, 12 δ", "spin": 1, "S²": 0.96, "highest_filled_level_eV": -3.4, "dipole_D": -0.7, "next_configuration_eV": 0.4, "starts_tried": 18}, {"distance_Å": 0.9, "screening": 0.0105, "electrons": "36 σ, 37 π, 12 δ", "spin": 1, "S²": 0.77, "highest_filled_level_eV": -3.21, "dipole_D": -0.73, "next_configuration_eV": 0.27, "starts_tried": 18}, {"distance_Å": 1.0, "screening": 0.00682, "electrons": "36 σ, 37 π, 12 δ", "spin": 1, "S²": 0.77, "highest_filled_level_eV": -3.23, "dipole_D": -0.76, "next_configuration_eV": 0.21, "starts_tried": 18}, {"distance_Å": 1.1, "screening": 0.0044, "electrons": "36 σ, 37 π, 12 δ", "spin": 1, "S²": 0.89, "highest_filled_level_eV": -3.26, "dipole_D": -0.76, "next_configuration_eV": 0.14, "starts_tried": 19}, {"distance_Å": 1.2, "screening": 0.00278, "electrons": "36 σ, 37 π, 12 δ", "spin": 1, "S²": 0.96, "highest_filled_level_eV": -3.23, "dipole_D": -0.68, "next_configuration_eV": 0.01, "starts_tried": 33}, {"distance_Å": 1.3, "screening": 0.00169, "electrons": "37 σ, 36 π, 12 δ", "spin": 1, "S²": 0.76, "highest_filled_level_eV": -3.27, "dipole_D": -0.36, "next_configuration_eV": 0.21, "starts_tried": 36}, {"distance_Å": 1.4, "screening": 0.000949, "electrons": "36 σ, 36 π, 13 δ", "spin": 1, "S²": 0.76, "highest_filled_level_eV": -3.12, "dipole_D": -0.37, "next_configuration_eV": 0.21, "starts_tried": 35}, {"distance_Å": 1.5, "screening": 0.000458, "electrons": "36 σ, 36 π, 13 δ", "spin": 1, "S²": 0.77, "highest_filled_level_eV": -2.98, "dipole_D": -0.41, "next_configuration_eV": 0.41, "starts_tried": 31}, {"distance_Å": 1.6, "screening": 0.000142, "electrons": "36 σ, 36 π, 13 δ", "spin": 1, "S²": 0.93, "highest_filled_level_eV": -3.03, "dipole_D": -0.27, "next_configuration_eV": 0.62, "starts_tried": 28}, {"distance_Å": 1.8, "screening": -0.000146, "electrons": "36 σ, 36 π, 13 δ", "spin": 1, "S²": 1.17, "highest_filled_level_eV": -3.38, "dipole_D": -0.31, "next_configuration_eV": 0.88, "starts_tried": 28}, {"distance_Å": 2.0, "screening": -0.000213, "electrons": "36 σ, 36 π, 13 δ", "spin": 1, "S²": 1.97, "highest_filled_level_eV": -3.36, "dipole_D": -0.44, "spin_in_other_methods": {"MP2": 3}, "next_configuration_eV": 0.66, "starts_tried": 35}]}, "convergence_with_the_basis": [{"distance_Å": 0.5, "r²SCAN_eV": {"double_zeta": 2626.5, "triple_zeta": 2614.4, "quadruple_zeta": 2609.3}, "triple_over_quadruple_in_%": 0.2}, {"distance_Å": 0.9, "r²SCAN_eV": {"double_zeta": 304.2, "triple_zeta": 303.3, "quadruple_zeta": 301.4}, "triple_over_quadruple_in_%": 0.6}, {"distance_Å": 1.3, "r²SCAN_eV": {"double_zeta": 34.39, "triple_zeta": 33.8, "quadruple_zeta": 33.42}, "triple_over_quadruple_in_%": 1.1}, {"distance_Å": 1.6, "r²SCAN_eV": {"double_zeta": 2.603, "triple_zeta": 2.315, "quadruple_zeta": 2.241}, "triple_over_quadruple_in_%": 3.3}], "against_VASP": {"about": "How close VASP's PAW files can come. These are other runs than those above: r²SCAN without spin and with Fermi smearing of 0.3 eV, for the pair and its atoms, so that both codes treat spin and occupations alike. The values are free energies. VASP had its PBE-made files, a cubic box of 11 Å and the stated cutoff. Its error is against PySCF with all electrons, and includes those of its frozen cores, its overlapping spheres, its cutoff and its box, and that of PySCF's basis. The box's reached 3.5% in tests with Cs, at 3 eV. VASP's error is given as a percentage only where the all-electron repulsion is over 3 eV. A null is a run that didn't converge or finish, as VASP's may not where its spheres overlap far.", "values": [{"distance_Å": 1.0, "all_electrons_eV": 170.5, "VASP_eV": {"Mo and Tc at 400 eV": 19.66, "Mo_pv and Tc_pv at 400 eV": 164.7, "Mo_sv_GW and Tc_sv_GW at 900 eV": 187.1}, "error_in_%": {"Mo and Tc at 400 eV": -88.5, "Mo_pv and Tc_pv at 400 eV": -3.4, "Mo_sv_GW and Tc_sv_GW at 900 eV": 9.7}}, {"distance_Å": 1.1, "all_electrons_eV": 97.1, "VASP_eV": {"Mo and Tc at 400 eV": 3.937, "Mo_pv and Tc_pv at 400 eV": 93.93, "Mo_sv_GW and Tc_sv_GW at 900 eV": 105.1}, "error_in_%": {"Mo and Tc at 400 eV": -95.9, "Mo_pv and Tc_pv at 400 eV": -3.3, "Mo_sv_GW and Tc_sv_GW at 900 eV": 8.3}}, {"distance_Å": 1.2, "all_electrons_eV": 53.38, "VASP_eV": {"Mo and Tc at 400 eV": -4.472, "Mo_pv and Tc_pv at 400 eV": 50.79, "Mo_sv_GW and Tc_sv_GW at 900 eV": 56.79}, "error_in_%": {"Mo and Tc at 400 eV": -108.4, "Mo_pv and Tc_pv at 400 eV": -4.9, "Mo_sv_GW and Tc_sv_GW at 900 eV": 6.4}}, {"distance_Å": 1.3, "all_electrons_eV": 26.86, "VASP_eV": {"Mo and Tc at 400 eV": -8.515, "Mo_pv and Tc_pv at 400 eV": 25.04, "Mo_sv_GW and Tc_sv_GW at 900 eV": 28.32}, "error_in_%": {"Mo and Tc at 400 eV": -131.7, "Mo_pv and Tc_pv at 400 eV": -6.8, "Mo_sv_GW and Tc_sv_GW at 900 eV": 5.4}}, {"distance_Å": 1.4, "all_electrons_eV": 10.74, "VASP_eV": {"Mo and Tc at 400 eV": -10.39, "Mo_pv and Tc_pv at 400 eV": 9.731, "Mo_sv_GW and Tc_sv_GW at 900 eV": 11.32}, "error_in_%": {"Mo and Tc at 400 eV": -196.8, "Mo_pv and Tc_pv at 400 eV": -9.4, "Mo_sv_GW and Tc_sv_GW at 900 eV": 5.4}}, {"distance_Å": 1.5, "all_electrons_eV": 1.1, "VASP_eV": {"Mo and Tc at 400 eV": -11.41, "Mo_pv and Tc_pv at 400 eV": 0.69, "Mo_sv_GW and Tc_sv_GW at 900 eV": 1.295}}, {"distance_Å": 1.6, "all_electrons_eV": -4.434, "VASP_eV": {"Mo and Tc at 400 eV": -11.68, "Mo_pv and Tc_pv at 400 eV": -4.482, "Mo_sv_GW and Tc_sv_GW at 900 eV": -4.383}}, {"distance_Å": 1.8, "all_electrons_eV": -8.758, "VASP_eV": {"Mo and Tc at 400 eV": -11.06, "Mo_pv and Tc_pv at 400 eV": -8.583, "Mo_sv_GW and Tc_sv_GW at 900 eV": -8.745}}, {"distance_Å": 2.0, "all_electrons_eV": -8.968, "VASP_eV": {"Mo and Tc at 400 eV": -9.66, "Mo_pv and Tc_pv at 400 eV": -8.894, "Mo_sv_GW and Tc_sv_GW at 900 eV": -8.956}}, {"distance_Å": 2.2, "all_electrons_eV": -7.795, "VASP_eV": {"Mo and Tc at 400 eV": -7.98, "Mo_pv and Tc_pv at 400 eV": -7.795, "Mo_sv_GW and Tc_sv_GW at 900 eV": -7.785}}]}, "notes_on_the_results": {"doubts": ["r²SCAN's lowest free Tc atom has a hybrid of s and dz², where Hartree–Fock's and CCSD(T)'s is d⁵s². So their curves end in unlike atoms, and r²SCAN's last few eV are less sure, as are the formulas' errors against them.", "At 0.8, 1.6, 1.8 Å a coupled-cluster amplitude is over 0.25, so one determinant describes the pair poorly, and MP2 and CCSD(T) are less sure there.", "At 1.4, 1.5, 1.6, 1.8, 2 Å MP2 is over 1.5 eV and over 10% from CCSD(T), so its second order isn't enough there."]}, "run_times": ["a free atom's levels in PySCF, in r²SCAN and then Hartree–Fock, to choose its frozen core, 2 runs (1 atoms): 6 to 10 s each on 16 vCPUs (AMD EPYC).", "all-electron runs of a free atom in PySCF: a search of its configurations in r²SCAN, and then LDA, PBE0, ωB97M-V, Hartree–Fock, MP2 and CCSD(T), 2 runs (1 atoms): 128 to 209 s each on 16 vCPUs (AMD EPYC).", "all-electron runs of the pair at each distance in PySCF: a search of its configurations in r²SCAN, and then LDA, PBE0, ωB97M-V, Hartree–Fock, MP2 and CCSD(T) (2 atoms): 12,294 s on 32 vCPUs (Intel Xeon).", "a search of the pair's configurations, in all-electron Hartree–Fock in PySCF (2 atoms): 3,362 s on 16 vCPUs (AMD EPYC).", "all-electron runs of a free atom in PySCF, from each high-spin filling of its s and d orbitals: r²SCAN, LDA, PBE0, ωB97M-V, Hartree–Fock, MP2 and CCSD(T), 2 runs (1 atoms): 227 to 650 s each on 16 vCPUs (AMD EPYC, Intel Xeon).", "all-electron runs of the pair in PySCF, in each method, from its free atoms' Hartree–Fock orbitals (2 atoms): 1,879 s on 16 vCPUs (AMD EPYC).", "all-electron r²SCAN single points without spin in PySCF, of the pair and its atoms (2 atoms): 231 s on 16 vCPUs (AMD EPYC)."]}